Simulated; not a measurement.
{"material": "amorphous As₃₁Ge₁₀Se₅₉", "family": "selector and phase-change alloys", "design": {"base": "Se", "second": "Ge", "second_percent": 10, "third": "As", "third_percent": 31, "fourth": null, "fourth_percent": 0}, "nominal_atomic_percent": {"As": 31.0, "Ge": 10.0, "Se": 59.0}, "method": "One cell of this glass, which learned potentials quenched from the melt and DFT then relaxed. One cell's values scatter about the glass's. The melts were cooled under a load, which was chosen to bring six trial glasses near their measured densities. So fast a quench leaves more disorder than a real glass has, and the composition may really crystallise or unmix. VASP then calculated the cells in r²SCAN+rVV10 at one k-point, without spin. A cell counts as relaxed if no force is over 0.15 eV/Å. A learned potential proposes how the ions follow a strain or a field, and directions in which it slides are pinned. That can leave one cell's modulus a fifth too high. The moduli are Voigt's averages, an upper bound. Neighbours are counted within 0.4 Å of the sum of their covalent radii but not across four-membered rings, and their means are over the atoms. The mean bond length averages each kind of bond's median. The formation energy is from the elements' crystals and molecules, whose runs had their own cutoff and k-meshes, with no correction. The electrons' responses are plain r²SCAN's. The spectrum is of independent electrons on a finer mesh, with the empty bands raised by HSE06's shift. Tauc's line is fitted where α is 100,000 to 400,000 per cm. The index is at 1550 nm, from that spectrum alone. The index leaves out the defects' absorption, below the Tauc gap or under 0.25 eV in r²SCAN. A nearly gapless cell's index can be a fifth from the others'.", "check_against_measurements": {"summary": "Against measurements on chalcogenide films and glasses, this method's mean error, and its root-mean-square error in a change, were: density 3% low and 4% (32 cases, and 1 with no value); Young's modulus 14% low and 20% (32 cases); index 7% high and 11% (18 cases); dielectric constant κ 4% high and 24% (8 cases, and 2 with no value); Tauc gap 22% low and 29% (27 cases). Over amorphous materials of all sorts, they were 1% high and 2% for 50 bond lengths, and 1% high and 13% for 53 coordination numbers. Between like materials the Tauc gap did no better than predicting no change. There were too few cases to judge dielectric constant κ. No formation energy or thermal conductivity was compared.", "properties": {"density": {"bar": "met", "least_change_taken_as_resolved": "10%"}, "Young's modulus": {"bar": "missed, with an error in a change of 20%, against a bar of 13% and 44% for predicting no change", "least_change_taken_as_resolved": "22%"}, "refractive index": {"bar": "missed, with an error in a change of 11%, against a bar of 3.5% and 22% for predicting no change", "least_change_taken_as_resolved": "13%"}, "mean bond length": {"bar": "missed, with an error in a change of 2.7% among films, against a bar of 2% and 22% for predicting no change", "least_change_taken_as_resolved": "4%"}, "mean coordination number": {"bar": "missed, with an error in a change of 13% (15% among films), against a bar of 10% and 69% for predicting no change", "least_change_taken_as_resolved": "17%"}}, "failed": {"Tauc gap, between like materials": "an error in a change of 29%, against a bar of 9% and 24% for predicting no change"}}, "atoms_in_the_cell": {"As": 30, "Ge": 10, "Se": 58}, "density_g_per_cm3": 4.435, "youngs_modulus_gpa": 16.388, "mean_coordination": 2.51, "mean_bond_length_angstrom": 2.421, "formation_energy_ev_per_atom": -0.086, "static_dielectric_constant": 11.028, "refractive_index": 2.814, "tauc_gap_ev": 1.56, "bulk_modulus_gpa": 13.049, "shear_modulus_gpa": 6.348, "electronic_dielectric_constant": 7.565, "hse06_gap_between_levels_at_gamma_ev": 1.475, "failures": [], "structure_from_the_learned_potential": {"cubic_cell_side_angstrom": 14.189, "positions_angstrom": {"As": [[13.722, 8.375, 10.581], [12.651, 12.115, 11.484], [13.606, 2.686, 5.465], [11.514, 5.903, 0.999], [11.244, 6.315, 7.555], [4.405, 9.374, 13.952], [1.05, 9.659, 12.099], [5.149, 0.954, 4.648], [6.978, 3.678, 5.413], [10.918, 11.941, 1.783], [6.249, 8.837, 6.008], [6.39, 10.258, 1.016], [4.834, 4.238, 9.492], [2.92, 11.306, 5.842], [11.218, 9.054, 5.332], [8.673, 3.574, 9.52], [6.573, 13.784, 0.7], [9.894, 12.316, 9.127], [1.472, 0.49, 9.489], [1.453, 3.705, 6.465], [11.348, 0.96, 2.395], [10.293, 8.349, 10.523], [3.429, 12.628, 0.129], [3.338, 2.703, 10.81], [10.392, 3.347, 6.134], [8.623, 6.623, 11.332], [4.734, 6.811, 3.919], [0.378, 5.35, 7.992], [1.605, 0.238, 7.052], [12.544, 0.322, 10.781]], "Ge": [[8.811, 3.986, 13.813], [8.734, 11.393, 6.042], [2.661, 7.016, 10.359], [6.838, 10.624, 8.986], [1.767, 3.595, 2.879], [0.334, 10.346, 4.387], [10.784, 0.791, 14.141], [3.291, 1.791, 0.401], [12.159, 8.086, 3.195], [6.349, 6.597, 0.875]], "Se": [[4.82, 2.886, 6.118], [1.783, 9.16, 5.833], [1.542, 12.121, 7.678], [10.253, 12.689, 13.787], [0.885, 12.006, 11.584], [1.77, 5.207, 4.601], [13.96, 9.351, 2.324], [2.504, 6.462, 8.049], [6.917, 9.287, 10.965], [13.414, 0.682, 6.769], [8.678, 1.674, 13.387], [5.228, 1.07, 13.419], [11.641, 3.945, 8.114], [12.886, 13.32, 2.104], [0.808, 4.542, 0.925], [4.818, 12.905, 2.104], [0.702, 6.436, 11.55], [6.584, 2.895, 10.513], [8.766, 9.75, 7.804], [0.63, 1.652, 3.645], [7.303, 1.864, 3.876], [9.039, 10.112, 11.601], [11.979, 8.355, 12.225], [2.586, 10.501, 0.906], [6.591, 11.86, 13.375], [8.238, 5.874, 9.026], [10.036, 13.182, 6.809], [1.697, 0.031, 0.702], [3.986, 2.951, 2.361], [3.873, 0.616, 9.751], [4.974, 9.22, 3.971], [9.299, 10.012, 4.179], [1.162, 2.894, 9.781], [5.445, 6.544, 6.236], [12.552, 11.016, 5.519], [7.598, 8.375, 14.136], [6.916, 6.117, 3.127], [6.56, 12.002, 5.227], [9.808, 4.349, 1.741], [12.597, 1.601, 12.831], [13.338, 6.798, 6.456], [2.198, 3.541, 13.378], [12.385, 11.488, 9.203], [2.905, 9.371, 10.589], [10.51, 8.06, 1.506], [10.187, 4.943, 12.09], [12.709, 5.758, 3.1], [7.104, 12.833, 9.463], [4.927, 9.698, 7.86], [9.627, 13.581, 3.047], [9.822, 5.648, 5.685], [10.187, 0.261, 10.314], [6.533, 4.668, 13.688], [1.616, 12.27, 3.994], [5.822, 13.829, 6.548], [4.039, 7.219, 0.837], [8.338, 2.509, 7.29], [4.657, 6.014, 11.148]]}}, "structure_relaxed_by_dft": {"cubic_cell_side_angstrom": 14.142, "positions_angstrom": {"As": [[13.588, 8.323, 10.58], [12.475, 12.05, 11.235], [13.506, 2.622, 5.417], [11.492, 5.61, 1.029], [11.163, 6.291, 7.618], [4.577, 9.501, 13.888], [0.902, 9.515, 12.208], [5.048, 0.944, 4.57], [6.802, 3.692, 5.462], [11.017, 12.006, 1.892], [6.173, 8.641, 5.935], [6.47, 10.334, 1.177], [4.812, 4.21, 9.476], [3.073, 11.203, 5.895], [11.243, 8.947, 5.216], [8.599, 3.604, 9.555], [6.632, 13.931, 0.858], [10.022, 12.407, 8.876], [1.459, 0.388, 9.524], [1.367, 3.633, 6.493], [11.273, 1.118, 2.401], [10.15, 8.325, 10.535], [3.536, 12.695, 0.094], [3.347, 2.655, 10.803], [10.248, 3.368, 6.118], [8.433, 6.64, 11.355], [4.563, 6.783, 3.761], [0.269, 5.249, 8.037], [1.58, 0.234, 7.09], [12.543, 0.354, 10.662]], "Ge": [[8.683, 3.909, 13.755], [8.732, 11.294, 5.875], [2.578, 6.952, 10.386], [6.844, 10.622, 8.859], [1.793, 3.651, 2.926], [0.486, 10.178, 4.409], [10.844, 0.854, 14.058], [3.286, 1.906, 0.397], [12.256, 7.888, 3.158], [6.345, 6.642, 0.84]], "Se": [[4.714, 2.793, 6.168], [1.844, 9.098, 6.021], [1.654, 12.073, 7.697], [10.582, 12.653, 13.748], [0.67, 11.892, 11.788], [1.777, 5.216, 4.706], [0.087, 8.974, 2.41], [2.421, 6.317, 8.096], [6.868, 9.345, 10.884], [13.337, 0.621, 6.736], [8.69, 1.596, 13.211], [5.209, 1.118, 13.403], [11.532, 3.892, 8.099], [12.878, 13.478, 2.392], [0.766, 4.549, 0.979], [4.875, 12.864, 2.154], [0.574, 6.341, 11.504], [6.522, 2.866, 10.549], [8.749, 9.707, 7.67], [0.724, 1.662, 3.657], [7.186, 1.946, 3.847], [8.972, 10.177, 11.55], [11.844, 8.243, 12.217], [2.612, 10.549, 0.732], [6.856, 11.998, 13.52], [8.08, 5.879, 9.031], [10.04, 13.136, 6.517], [1.756, 0.083, 0.656], [4.008, 3.045, 2.369], [3.879, 0.56, 9.737], [4.88, 9.194, 3.923], [9.327, 9.879, 4.024], [1.111, 2.792, 9.882], [5.118, 6.476, 6.129], [12.574, 10.921, 5.32], [7.643, 8.429, 0.007], [6.803, 6.114, 3.107], [6.583, 11.892, 5.001], [9.63, 4.233, 1.765], [12.587, 1.707, 12.689], [13.264, 6.737, 6.476], [2.272, 3.736, 13.392], [12.489, 11.819, 8.825], [2.782, 9.31, 10.671], [10.661, 7.866, 1.416], [10.076, 5.008, 12.121], [12.594, 5.513, 3.192], [7.048, 12.831, 9.279], [4.93, 9.551, 7.826], [9.546, 13.63, 2.957], [9.719, 5.7, 5.739], [10.201, 0.412, 10.051], [6.434, 4.655, 13.657], [1.756, 12.111, 4.001], [5.847, 13.672, 6.38], [4.044, 7.33, 0.73], [8.228, 2.523, 7.339], [4.597, 5.993, 11.141]]}}, "run_times": ["melt and quench on a learned NEP in LAMMPS, and an anneal on PET-MAD-S 1.6, 6 runs (98 to 102 atoms): 895 to 1,034 s each on 4 vCPUs (AMD EPYC).", "r²SCAN+rVV10 relaxation in VASP, 6 runs (98 to 102 atoms): 306 to 2,054 s each on 16 vCPUs (AMD EPYC, Intel Xeon).", "r²SCAN response to a field in VASP, 4 runs (98 to 102 atoms): 1,314 to 1,904 s each on 16 vCPUs (AMD EPYC, Intel Xeon).", "r²SCAN+rVV10 force constants in VASP, 4 runs (98 to 102 atoms): 556 to 901 s each on 16 vCPUs (AMD EPYC).", "r²SCAN+rVV10 elastic constants in VASP, 6 runs (98 to 102 atoms): 844 to 1,509 s each on 16 vCPUs (AMD EPYC, Intel Xeon).", "HSE06 levels in VASP, 4 runs (98 to 102 atoms): 121 to 249 s each on 16 vCPUs (AMD EPYC, Intel Xeon).", "r²SCAN optical spectrum in VASP, 4 runs (98 to 102 atoms): 295 to 728 s each on 16 vCPUs (AMD EPYC, Intel Xeon)."]}